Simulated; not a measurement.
{"step": "MoO2(NH2)Br2* + H* → MoO2(NH2)Br* + HBr*", "face": "β-Mo₂N(001)", "about": "Part of a network of reactions for the thermal atomic layer deposition of Mo2N on itself. The slab was cut from the crystal at rev-vdW-DF2's lattice (a = 4.244, c = 7.987 Å), and is 10.3 Å thick, with its lowest 67% of atoms held and Mo and N outermost. In rev-vdW-DF2 it had the lowest surface energy of 12 endings with the film's own formula, of 8 low-index faces that aren't polar, each in its smallest cell. In rev-vdW-DF2's tests of this slab with Cl, CO and an adatom, a finer k-mesh than the energies' moved an energy of adsorption by up to 0.03 eV (1.3%), a wider cell (where the site was the same) by 0.01 eV (0.4%), and more held layers by 0.01 eV (0.6%), where the percentages are of those energies' mean size. In rev-vdW-DF2 3.5% of the bulk crystal's phonon modes are imaginary, down to 125i cm⁻¹, so it may distort, though this slab didn't. By that functional's static energies this ending would take up more N wherever the film is stable, so a lone fragment here binds to a face that would probably be partly covered. Vibrations are taken on a rigid slab, so by the reduced mass the stretch of a bond to one of its N, other than H's, can be a quarter or more too low. The film is taken to be this form of the crystal, though it may grow in another, or be amorphous.", "method": "Plane-wave PAW DFT in our DFT code. rev-vdW-DF2 made the structures and vibrations, from starts that learned potentials proposed, and r²SCAN+rVV10, optB88-vdW and RPBE are single points on those structures. optB88-vdW is close kin to rev-vdW-DF2, so their agreement shows little, and RPBE has no dispersion, so it binds large fragments too weakly. A star marks what is adsorbed. Each fragment is alone in its cell on a clean face, where a film that grows is crowded and rough. Energies are electronic, with no zero-point energy unless they say so. The slab is Mo72N36, with its lowest 72 atoms held, in a cell of 1.08 nm² by 27.5 Å, with a dipole correction. Its k-mesh is 2×2 shifted for structures and 3×3 shifted for energies, which are extrapolated from a Gaussian smearing of 0.2 eV. Each energy had a search for lower electronic states. rev-vdW-DF2's also tested for a magnet, and the other methods have spin only where it found one. Wavenumbers are with the slab held still, so by the reduced mass the stretch of a bond to one of its atoms is too low, by up to about half where that atom is much the lighter. Reactants and products are each at their lowest found, and apart, from runs that aren't among those timed here. Atoms count as bonded within 1.22 times the sum of their covalent radii plus 0.1 Å, and hollows of different stacking aren't told apart.", "search": "The learned potential PET-MAD began 36 scans and 80 guesses with the bonds half made, and refined the lowest. Another learned potential climbed from 32 copies of the lowest tops. DFT tried 1 of the lowest paths, and a lower one may exist. Moves between sites and conformers are taken to be faster than the step. One calculator jumped between all these structures, which is the likely cause of any warning on its trajectory's energy.", "known_errors": ["Against 15 barriers of small molecules on Ru, Rh, Ir and NiAl, derived from measurements (three are those of functionals that match molecular beams, one of them RPBE), the mean absolute error was 0.41 eV (46% of the mean size) in rev-vdW-DF2, 0.50 (55%) in r²SCAN+rVV10, 0.35 (39%) in optB88-vdW and 0.16 (18%) in RPBE. On average rev-vdW-DF2 put the 7 from the gas 0.56 eV (77%) too low, the 5 splittings on the surface 0.29 eV (31%) too low and the 3 recombinations 0.28 eV (22%) too high. In rev-vdW-DF2, 29 differences between them of over 0.2 eV (0.87 on average) were 58% off, and 86% had the right sign. So rev-vdW-DF2 missed our pass mark (0.2 eV and 25%, with differences under 50% off and 85% right in sign). RPBE met it. Trends between faces are barely tested. No measured case had a halogen, a precursor or a large ligand, or was on Mo or a silicide.", "In all 26 whole reactions that were checked against tabulated enthalpies (of metal halides, carbonyls and RuO₄), all four methods put the way from the gaseous precursor to the film too far uphill, by a mean 1.6 to 1.9 eV a molecule (47% to 57% of the mean size). Their spread doesn't show this error, and how it's shared among the steps is unknown.", "A random 162 steps were searched again on PET-MAD alone, about three times as hard and from another seed. In rev-vdW-DF2 its top was over 0.1 eV lower (about 14% of a typical barrier) in 24, and that much higher in 11. Only 10 of the lower ones were converged saddles that lead to the products, and those were at most 0.5 eV lower.", "As a test of the program alone, VASP made r²SCAN+rVV10 single points on the same structures for 1099 steps of smaller fragments without spin. Its barriers differed from our DFT code's by a mean 0.004 eV (0.6% of their mean size), and by at most 0.03."], "outcome": "On the lowest proposed path DFT couldn't converge this step's saddle, so the barrier is only an estimate, which may be too high or too low. The top is no stationary point: DFT relaxed it with its reacting coordinates held where PET-MAD's path was highest, and with springs on any other bond within the adsorbate that was about to part. ", "reaction_energy_eV": {"rev-vdW-DF2": 0.85, "r²SCAN+rVV10": 0.98, "optB88-vdW": 0.84, "RPBE": 0.92, "range": "0.14 eV, 16% of their mean size (0.14 eV without RPBE)", "signs": "agree"}, "in_rev-vdW-DF2": {"apart": {"MoO2(NH2)Br2*": "Mo to 4 Mo; Br to 1 Mo; N to 1 Mo; O to 1 Mo (×2)", "H*": "H to 4 Mo", "MoO2(NH2)Br*": "Mo to 4 Mo; Br to 1 Mo; N to 1 Mo; O to 1 Mo (×2)", "HBr*": "Br to 1 Mo"}, "at_the_top": {"bonds_to_the_slab_Å": {"Mo1–Mo(s)": [2.75, 2.76, 2.94, 2.98], "Br3–Mo(s)": [2.61, 3.11, 3.15], "N4–Mo(s)": [2.12], "O7–Mo(s)": [1.95], "O8–Mo(s)": [1.99], "H9–N(s)": [1.12]}, "own_bonds_Å": {"Mo1–Br2": 2.51, "Mo1–N4": 2.19, "N4–H5": 1.02, "N4–H6": 1.02, "Mo1–O7": 1.89, "Mo1–O8": 1.83}, "bader_charge_e": -1.38, "bader_charges_e": {"Mo1": 1.53, "Br2": -0.5, "Br3": -0.46, "N4": -1.16, "H5": 0.36, "H6": 0.37, "O7": -0.95, "O8": -0.94, "H9": 0.37}, "work_function_eV": {"clean": 4.15, "with_it": 4.91}, "d_band_centre_of_the_bonded_atoms_when_clean_eV": -0.3, "largest_move_of_a_slab_atom_Å": 0.56, "wavenumbers_cm-1": "63i 43 55 103 106 135 156 167 226 232 260 311 382 426 475 494 616 640 693 731 749 903 1074 1493 2077 3356 3447"}}, "run_times": ["a search for a fragment's poses with the learned potential PET-MAD (116 atoms): 1,817 s on 16 vCPUs (AMD EPYC).", "a search for a step's saddles with the learned potential PET-MAD (117 atoms): 2,992 s on 16 vCPUs (Intel Xeon).", "rev-vdW-DF2 search for a saddle and its ends in our DFT code, with the learned potential PET-MAD choosing the steps (117 atoms): 14,480 s on 16 vCPUs (Intel Xeon).", "rev-vdW-DF2 relaxation of a slab in our DFT code (108 atoms): 56 s on 16 vCPUs (AMD EPYC).", "rev-vdW-DF2 single point on a slab in our DFT code, with a search for lower electronic states, 3 runs (108 to 117 atoms): 31 to 1,487 s each on 16 vCPUs (AMD EPYC, Intel Xeon).", "r²SCAN+rVV10 single point on a slab in our DFT code, with a search for lower electronic states, 2 runs (108 to 117 atoms): 227 to 423 s each on 16 vCPUs (AMD EPYC, Intel Xeon).", "optB88-vdW single point on a slab in our DFT code, with a search for lower electronic states, 2 runs (108 to 117 atoms): 95 to 185 s each on 16 vCPUs (Intel Xeon).", "RPBE single point on a slab in our DFT code, with a search for lower electronic states, 2 runs (108 to 117 atoms): 122 to 221 s each on 16 vCPUs (Intel Xeon).", "searches for saddles and their ends with a learned potential, and not DFT (117 atoms): 37 s on one shared H100.", "rev-vdW-DF2 force constants of an adsorbate by finite differences in our DFT code, 2 runs (117 atoms): 650 to 962 s each on 16 vCPUs (AMD EPYC)."]}